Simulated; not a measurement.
{"formula": "VPt2", "space_group": "Immm", "property": "relaxed structure and ground state", "method": {"name": "rev-vdW-DF2", "program": "VASP 6.6.1", "in_general": "The crystal is relaxed with density functional theory in VASP, a plane-wave PAW code, using rev-vdW-DF2, a nonlocal van der Waals functional, with spin. DFT starts from a learned potential's guess (PET-MAD or PET-OMat) where that lies near the starting structure, and from the starting structure too where the guess goes far. A few collinear magnetic orders are tried wherever a moment survives, and the relaxation keeps the starting symmetry unless such an order lowers it. All this is at 0 K, for perfectly ordered crystals, without zero-point energy, spin–orbit coupling or a Hubbard U. VASP gives the energies, forces and stresses, and our own optimiser moves the atoms and the cell, with the stress corrected for the finite cutoff."}, "values": {"volume_Å3_per_atom": 14.48, "density_g_per_cm3": 16.86, "formation_energy_eV_per_atom": -0.563, "band_gap_eV": 0.0, "magnetic_order": "none"}, "structure": {"cell": {"a": 2.731, "b": 3.798, "c": 8.377}, "sites": [["V", "2a", 0, 0, 0], ["Pt", "4i", 0, 0, 0.3396]], "relaxed_in": "rev-vdW-DF2", "starting_structure": "a measured one from the Crystallography Open Database", "before_relaxation": {"space_group": "Immm", "cell": {"a": 2.73, "b": 3.8, "c": 8.323}, "sites": [["V", "2a", 0, 0, 0], ["Pt", "4i", 0, 0, 0.341]]}}, "measured": ["Measured at an unlisted temperature: a = 2.730 Å, b = 3.800 Å and c = 8.323 Å (Giessen and Grant, Journal of the Less-Common Metals 8, 114, 1965; COD 1538092). The relaxed volume is 0.6% larger. In the measured cell, the relaxed fractional coordinates put every atom within 0.02 Å of its measured place."], "notes_on_the_results": {"notes": ["Relaxed VPt₂: space group Immm, 3 atoms in the primitive cell, 14.48 Å³ per atom, 16.86 g/cm³", "Neighbours: V has 10 Pt (8 at 2.70 and 2 at 2.85 Å) and 2 V at 2.73 Å [cuboctahedron]. Pt has 7 Pt (1 at 2.69, 2 at 2.73 and 4 at 2.78 Å) and 5 V (4 at 2.70 and 1 at 2.85 Å) [cuboctahedron].", "Formation energy: −0.563 eV per atom, from bcc V (space group Im-3m) and fcc Pt (space group Fm-3m).", "Magnetism: no moments. No lower state came from starting with parallel or opposed spins.", "Band gap (rev-vdW-DF2): none, so it is a metal. The density of states at the Fermi level, averaged over about 0.1 eV, is 0.70 per eV per atom."]}, "run_times": {"this_calculation": ["VASP, rev-vdW-DF2 single point, 15 runs (light settings): from 24 s (3 atoms, 120 k-points, spin-polarised) to 2.2 min (6 atoms, 288 k-points, spin-polarised) on 16 vCPUs, summing to 17 min.", "The learned potential PET-OMat, finite-difference Hessian to precondition DFT's relaxation, 2 runs (3 atoms): 13 to 16 s each on 4 vCPUs (AMD EPYC).", "VASP, rev-vdW-DF2 relaxation, 2 runs (3 atoms): 82 s (480 k-points, 3 steps) and 4.7 min (2,560 k-points, 4 steps) on 16 vCPUs (AMD EPYC).", "VASP, rev-vdW-DF2 single point with band energies (3 atoms, 1,125 k-points, bands at 408 k-points): 81 s on 16 vCPUs (AMD EPYC).", "Together these used 6.4 vCPU-hours."]}}